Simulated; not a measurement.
{"title": "First ligand exchange, on hydroxylated β-Ga₂O₃(010), with 5.8 terminal OH and 5.8 bridging OH per nm²: AlMe₂(OiPr) monomer binds at O–H and loses Me as CH₄", "sort": "first ligand exchange", "process": "Steps of this sort occur in a precursor's half-cycle of atomic layer deposition. These molecules and this surface are one of many combinations that were calculated for comparison, and need not be a working process.", "equation": "O–H* + AlMe₂(OiPr) → O–AlMe(OiPr)* + CH₄", "notation": "A star marks what is bound to the surface. Me is methyl and OiPr is isopropoxo. AlMe₂(OiPr) arrives as a monomer. Such compounds can form dimers or chains, and the energies leave out what it takes to part those.", "surface": "hydroxylated β-Ga₂O₃(010), with 5.8 terminal OH and 5.8 bridging OH per nm²", "molecules": ["AlMe₂(OiPr), isopropoxodimethylaluminium (DMAI)", "CH₄, methane"], "series": [{"series": "on several surfaces: AlMe₂(OiPr) monomer binds at X–H and loses Me as CH₄", "what_changes": "the surface", "here": "hydroxylated β-Ga₂O₃(010), with 5.8 terminal OH and 5.8 bridging OH per nm²"}, {"series": "on hydroxylated β-Ga₂O₃(010), with 5.8 terminal OH and 5.8 bridging OH per nm²: MMe₂(OiPr) binds at O–H and loses Me as CH₄", "what_changes": "the central atom M", "here": "Al (monomer)"}, {"series": "on hydroxylated β-Ga₂O₃(010), with 5.8 terminal OH and 5.8 bridging OH per nm²: a precursor of Al binds at O–H and loses Me as CH₄", "what_changes": "the rest of the precursor", "here": "AlMe₂(OiPr) monomer"}], "method": {"slab": "The slab was cut from the bulk crystal, with 6 planes, of which the lowest 2 are held. Water was split on it, at places that were sought with the learned potential PET-MAD and ranked in r²SCAN+rVV10. Its back has the same ending, which is held too. The cell has r²SCAN+rVV10's own lattice constants. For this record DFT relaxed all but the 64 held atoms of the slab's 168 (Ga₄₈H₃₂O₈₈), in a periodic cell of 11.59 by 12.21 Å at 104° (1.37 nm²) that is 27.5 Å high.", "dft": "Plane-wave PAW DFT in our DFT code, with a cutoff of 540 eV (around which the plane waves fade out), the Γ point alone, Gaussian smearing of 0.01 eV and a dipole correction. Each gas is one molecule in a box, at the same cutoff. Structures were converged on r²SCAN+rVV10's own forces, to 0.03 eV/Å unless a doubt says otherwise, by our optimiser, in which a learned potential only chooses the next point. Each energy is then a single point with a search for lower electronic states, magnetic ones included. The values in HSE06-D3(BJ), rev-vdW-DF2, RPBE and ωB97M-V are such single points on r²SCAN+rVV10's structures, and not those methods' own minima or saddles. RPBE has no dispersion term, so can put a state that dispersion binds, as it does a large adsorbed molecule, far too high.", "search": "Paths were searched with the potential PET-MAD (PET-MAD-S 1.6, learned from r²SCAN without spin), with D3(BJ) added. From 32 choices of reacting atoms it relaxed 219 poses with the bonds half made, tried to climb from 32 of them to saddles, and drove the bonds from 20 other starts, and found 48 paths, repeats included. The choices were of these sorts: at an OH bonded to one Ga, with that group's own hydrogen; at an OH bonded to one Ga, with the proton of a neighbour, an OH bonded to one Ga; at an OH bonded to one Ga, with the proton of a neighbour, an OH bonded to two Ga; at an OH bonded to two Ga, with that group's own hydrogen, from a start that also touches an OH bonded to one Ga; at an OH bonded to one Ga, with that group's own hydrogen, from a start that also touches an OH bonded to two Ga. A second learned potential made 192 further searches for saddles and relaxed 200 poses of the adsorbed gas. The path that is given began as the second potential's proposal. 8 of the lowest paths were then tried in DFT. The record gives one that runs downhill from the gas if there is one, and otherwise the lowest, preferring those without side reactions. Each saddle has a negative curvature in DFT, and was followed down on both sides. A lower path, or another reaction altogether, may exist. Any barrier between the gas and the path's start wasn't searched for in DFT.", "zero_point_terms": "They are harmonic, from the vibrations of 17 atoms at and around the reacting bonds, with all the others held. Each is for r²SCAN+rVV10's own states, and needn't suit a method whose value is between others. None is given for a value whose free molecule isn't wholly among those atoms.", "warnings": "The optimiser's points go through the program's interface for dynamics, which can warn of a trajectory's energy whenever the search jumps to an unrelated structure. A real change of electronic state at a given structure shows against its single point, and is then listed as a doubt."}, "known_errors": ["This sort of step missed our check against measurements. Against 4 measured apparent activation energies, of silanes with silica's OH and of water with Al–CH₃, with zero-point terms added, r²SCAN+rVV10 was off by 0.27 eV on average (31% of their mean size), and too low in 2. On the same structures the error was 0.26 eV (30%) in HSE06-D3(BJ), 0.28 eV (33%) in rev-vdW-DF2, 0.48 eV (56%) in RPBE. Of 5 differences over 0.3 eV between those cases, r²SCAN+rVV10 had the right sign in 3, and was off by 0.45 eV (55%) on average. One reference was measured in supercritical CO₂, and one is our slope through two measured rates. No barrier of a metal precursor, or on a nitride, was checked. As a rough test of energies, one molecule's ligand exchanges in r²SCAN+rVV10 released this share of a whole cycle's measured heat, which includes the film's condensation: 72% for Al₂O₃.", "In 97 random steps of this kind, searched with one potential, a second search with twice the tries found a path more than 0.1 eV lower, or one with no barrier, in 16, where barriers averaged 0.9 eV. Three slower ones hadn't ended, and neither search can find a mechanism that wasn't among its routes.", "On our structures, mostly of non-metals, VASP's single points repeated 133 of r²SCAN+rVV10's barriers to 0.008 eV on average (1% of their mean size), and 159 reaction energies to 0.012 eV (1%). A finer k-mesh moved such values by under 0.01 eV on average (under 1%), and by 0.17 eV at most.", "Energies are electronic ones, extrapolated to no smearing, with no zero-point, thermal or entropy terms and no spin–orbit coupling. They hold for this slab and coverage, and the slab's size wasn't varied for this case."], "reacting_bonds": {"site_and_mechanism": "at an OH bonded to two Ga, with that group's own hydrogen, from a start that also touches an OH bonded to one Ga", "bonds_to_form": ["H150–C170", "Al169–O138"], "bonds_to_break": ["O138–H150", "Al169–C170"], "pairs_that_the_search_drew_together": ["Al169–O156"]}, "outcome": "One saddle was found on the path.", "values": [{"quantity": "barrier", "definition": "The energy of the saddle less that of the adsorbed complex. The path itself starts 0.21 eV above the latter, and no barrier between those two was calculated.", "eV": {"r²SCAN+rVV10": 0.66, "HSE06-D3(BJ)": 0.7, "rev-vdW-DF2": 0.63, "RPBE": 0.64, "ωB97M-V": 0.75}, "agreement": "The slab's 4 methods with dispersion span 0.12 eV, or 18% of r²SCAN+rVV10's value.", "zero_point_term_to_add_eV": {"r²SCAN+rVV10": -0.07}}, {"quantity": "saddle's energy from the gas", "definition": "The energy of the saddle less that of the reactants apart. It's negative where the saddle lies below the gas's level.", "eV": {"r²SCAN+rVV10": -1.56, "HSE06-D3(BJ)": -1.46, "rev-vdW-DF2": -1.24, "RPBE": 0.18, "ωB97M-V": -1.4}, "agreement": "The slab's 4 methods with dispersion agree on the sign, and span 0.32 eV, or 21% of r²SCAN+rVV10's value. RPBE, without dispersion, has the opposite sign to r²SCAN+rVV10."}, {"quantity": "reverse barrier", "definition": "The energy of the saddle less that of the path's end.", "eV": {"r²SCAN+rVV10": 2.22, "HSE06-D3(BJ)": 2.27, "rev-vdW-DF2": 2.12, "RPBE": 2.2, "ωB97M-V": 2.36}, "agreement": "The slab's 4 methods with dispersion span 0.24 eV, or 11% of r²SCAN+rVV10's value.", "zero_point_term_to_add_eV": {"r²SCAN+rVV10": -0.08}}, {"quantity": "adsorption energy", "definition": "The energy of the adsorbed complex less that of the reactants apart. It's negative where the gas binds, before it reacts. Only places near the reacting sites were searched.", "eV": {"r²SCAN+rVV10": -2.22, "HSE06-D3(BJ)": -2.16, "rev-vdW-DF2": -1.87, "RPBE": -0.46, "ωB97M-V": -2.14}, "agreement": "The slab's 4 methods with dispersion agree on the sign, and span 0.35 eV, or 16% of r²SCAN+rVV10's value. RPBE, without dispersion, has the same sign as r²SCAN+rVV10."}, {"quantity": "reaction energy", "definition": "The energy of the products apart less that of the reactants apart. It's negative where the step releases energy. The surface after was relaxed from this path's end, and may not be in its lowest form.", "eV": {"r²SCAN+rVV10": -3.65, "HSE06-D3(BJ)": -3.61, "rev-vdW-DF2": -3.27, "RPBE": -2.17, "ωB97M-V": -3.62}, "agreement": "The slab's 4 methods with dispersion agree on the sign, and span 0.38 eV, or 10% of r²SCAN+rVV10's value. RPBE, without dispersion, has the same sign as r²SCAN+rVV10."}, {"quantity": "reaction energy to the lowest product found", "definition": "The same equation's energy, to the lowest product of a separate search over sites and conformers, which a learned potential proposed and DFT relaxed. No path to that product was calculated. This case's series take this value. Its route or site, before it relaxed: at an OH bonded to two Ga, with that group's own hydrogen, from a start that also touches an OH bonded to one Ga. In it O135 is bonded to Ga109, Al169 and Ga127; O153 is bonded to H167, Ga125 and Al169; Al169 is bonded to O135, O181, O153, C170 and O155.", "eV": {"r²SCAN+rVV10": -3.94, "HSE06-D3(BJ)": -3.8, "rev-vdW-DF2": -3.51, "RPBE": -2.2, "ωB97M-V": -3.93}, "agreement": "The slab's 4 methods with dispersion agree on the sign, and span 0.43 eV, or 11% of r²SCAN+rVV10's value. RPBE, without dispersion, has the same sign as r²SCAN+rVV10."}, {"quantity": "reaction energy before anything leaves", "definition": "The energy of the path's end less that of the reactants apart.", "eV": {"r²SCAN+rVV10": -3.78, "HSE06-D3(BJ)": -3.73, "rev-vdW-DF2": -3.36, "RPBE": -2.02, "ωB97M-V": -3.76}, "agreement": "The slab's 4 methods with dispersion agree on the sign, and span 0.42 eV, or 11% of r²SCAN+rVV10's value. RPBE, without dispersion, has the same sign as r²SCAN+rVV10."}, {"quantity": "desorption energy of what leaves", "definition": "The energy of the products apart less that of the path's end. It includes the surface's relaxation afterwards, and no barrier to it was searched for.", "eV": {"r²SCAN+rVV10": 0.13, "HSE06-D3(BJ)": 0.12, "rev-vdW-DF2": 0.09, "RPBE": -0.15, "ωB97M-V": 0.14}, "agreement": "The slab's 4 methods with dispersion agree on the sign, and span 0.05 eV, or 38% of r²SCAN+rVV10's value. RPBE, without dispersion, has the opposite sign to r²SCAN+rVV10.", "zero_point_term_to_add_eV": {"r²SCAN+rVV10": -0.03}}], "rate_constants": {"about": "log₁₀ of rates in s⁻¹ over one saddle at one site, by harmonic transition-state theory. Each takes its method's energies, and r²SCAN+rVV10's quantum vibrations of the atoms that the zero-point terms cover, with those under 50 cm⁻¹ raised to that. The spread is that of the methods with dispersion. It isn't the whole error, since tunnelling, other paths, anharmonic motion and the other atoms' entropy are left out. None is given where a barrier is too low for the theory, or from a molecule that the method binds by under 3kT. They haven't been checked against measurements, and aren't rates of growth or etching.", "tables": [{"of": "From the adsorbed complex over the saddle. The molecule can desorb instead, so this doesn't rank gases by how readily they react.", "rates": [{"celsius": 100, "log10_per_second": {"r²SCAN+rVV10": 4.0, "HSE06-D3(BJ)": 3.4, "rev-vdW-DF2": 4.4, "RPBE": 4.3, "ωB97M-V": 2.9}, "spread_in_decades": 1.5}, {"celsius": 200, "log10_per_second": {"r²SCAN+rVV10": 5.7, "HSE06-D3(BJ)": 5.2, "rev-vdW-DF2": 6.0, "RPBE": 5.9, "ωB97M-V": 4.8}, "spread_in_decades": 1.2}, {"celsius": 300, "log10_per_second": {"r²SCAN+rVV10": 6.8, "HSE06-D3(BJ)": 6.4, "rev-vdW-DF2": 7.0, "RPBE": 6.9, "ωB97M-V": 6.0}, "spread_in_decades": 1.0}, {"celsius": 400, "log10_per_second": {"r²SCAN+rVV10": 7.5, "HSE06-D3(BJ)": 7.2, "rev-vdW-DF2": 7.7, "RPBE": 7.7, "ωB97M-V": 6.9}, "spread_in_decades": 0.8}]}, {"of": "Backwards from the path's end over the saddle. The molecule can desorb instead, so this doesn't rank gases by how readily they react.", "rates": [{"celsius": 100, "log10_per_second": {"r²SCAN+rVV10": -18.2, "HSE06-D3(BJ)": null, "rev-vdW-DF2": null, "RPBE": null, "ωB97M-V": -20.1}}]}]}, "states": {"about": "All of these are r²SCAN+rVV10's, unless a key names another method. An atom's number is its place in the cell, and a bonded neighbour is any atom within about 1.3 times the sum of the covalent radii, which at a saddle can be a mere contact. Energies count from the surface before the step, with any arriving gas far away. An imaginary wavenumber is from DFT's curvature along a direction that the optimiser's model gave, so its size is a lower limit. Stiff vibrations are the harmonic ones above 1300 cm⁻¹, of the atoms around the reacting bonds alone. A slab's gap and edges are those of the whole thin slab at its k-points, surface states and underside included, so they aren't the material's own. Where a molecule has no bound empty level, its LUMO is a state of its box. The dipole is the whole cell's, and is positive where its positive end is on top.", "in_order": [{"state": "the surface before the step", "is": "a minimum", "lengths_Å": {"O138–H150": 1.0}, "stiff_vibrations_per_cm": [2991, 3830], "bonded_neighbours_Å": {"O138": "H150 1.00, Ga118 1.88, Ga126 1.93", "H150": "O138 1.00", "O156": "H162 0.96, Ga128 1.86"}, "bader_charges_e": {"O138": -1.3, "H150": 0.65, "O156": -1.25}, "gap_eV": {"r²SCAN+rVV10": 3.46, "HSE06-D3(BJ)": 4.69}, "band_edges_from_the_vacuum_eV": {"r²SCAN+rVV10": {"highest_filled": -6.92, "lowest_empty": -3.46}, "HSE06-D3(BJ)": {"highest_filled": -7.78, "lowest_empty": -3.09}}, "dipole_e_Å": -0.04}, {"state": "the arriving gas", "is": "a molecule of AlC₅H₁₃O", "lengths_Å": {"Al169–C170": 1.94}, "bonded_neighbours_Å": {"Al169": "O181 1.70, C170 1.94, C174 1.95", "C170": "H172 1.09, H173 1.09, H171 1.09, Al169 1.94"}, "bader_charges_e": {"Al169": 2.4, "C170": -0.76}, "homo_lumo_gap_eV": {"r²SCAN+rVV10": 5.97, "HSE06-D3(BJ)": 6.39}}, {"state": "the adsorbed complex", "is": "a minimum off the path, the lowest that was found with the gas whole, which may lie at another site", "energy_eV": -2.22, "lengths_Å": {"Al169–C170": 1.96, "Al169–O157": 1.87, "O181–H145": 1.67}, "bonded_neighbours_Å": {"H145": "O134 1.00", "O157": "H163 1.02, Ga141 1.85, Al169 1.87", "Al169": "O181 1.81, O157 1.87, C170 1.96, C174 1.97", "C170": "H172 1.09, H173 1.10, H171 1.10, Al169 1.96", "O181": "C179 1.44, Al169 1.81"}, "bader_charges_e": {"H145": 0.64, "O157": -1.42, "Al169": 2.46, "C170": -0.72, "O181": -1.37, "sum over the atoms from the gas": 0.07}, "gap_eV": {"r²SCAN+rVV10": 2.21, "HSE06-D3(BJ)": 3.18}, "dipole_e_Å": -0.32, "other_bonds_since_the_reactants": "O157–Al169 formed"}, {"state": "the path's start", "is": "a minimum", "energy_eV": -2.01, "lengths_Å": {"H150–C170": 2.16, "Al169–O138": 3.12, "O138–H150": 0.97, "Al169–C170": 1.98, "Al169–O156": 3.78}, "other_bonds_since_the_reactants": "O154–Al169 formed"}, {"state": "the saddle", "is": "a saddle", "energy_eV": -1.56, "lengths_Å": {"H150–C170": 1.34, "Al169–O138": 2.86, "O138–H150": 1.31, "Al169–C170": 2.09, "Al169–O156": 3.71}, "angles_deg": {"O138–H150–C170": 172, "Al169–C170–H150": 69, "H150–O138–Al169": 40, "C170–Al169–O138": 62}, "imaginary_wavenumber_per_cm": 935, "bonded_neighbours_Å": {"O138": "Ga118 1.83, Ga126 1.87", "H150": "C170 1.34", "O156": "H162 0.97, Ga128 1.81", "Al169": "O181 1.76, O154 1.80, C174 1.95, C170 2.09", "C170": "H173 1.09, H171 1.10, H172 1.10, H150 1.34, Al169 2.09"}, "bader_charges_e": {"O138": -1.29, "H150": 0.43, "O156": -1.25, "Al169": 2.5, "C170": -0.67}, "gap_eV": {"r²SCAN+rVV10": 3.34, "HSE06-D3(BJ)": 4.56}, "dipole_e_Å": 0.12, "other_bonds_since_the_reactants": "O154–Al169 formed"}, {"state": "the path's end", "is": "a minimum", "energy_eV": -3.78, "lengths_Å": {"H150–C170": 1.09, "Al169–O138": 1.81, "O138–H150": 5.37, "Al169–C170": 5.33, "Al169–O156": 1.97}, "bonded_neighbours_Å": {"O138": "Ga118 1.81, Ga126 1.92, Al169 1.81", "H150": "C170 1.09", "O156": "H162 0.96, Ga128 1.90, Al169 1.97", "Al169": "O181 1.81, O138 1.81, O156 1.97, O154 2.02, C174 1.96", "C170": "H171 1.09, H173 1.09, H150 1.09, H172 1.09"}, "bader_charges_e": {"O138": -1.45, "H150": 0.0, "O156": -1.34, "Al169": 2.53, "C170": 0.01}, "gap_eV": {"r²SCAN+rVV10": 3.02, "HSE06-D3(BJ)": 4.03}, "dipole_e_Å": 0.02, "other_bonds_since_the_reactants": "O154–Al169 formed"}, {"state": "the surface after the step", "is": "a minimum", "lengths_Å": {"Al169–O138": 1.81, "Al169–O156": 1.97}, "stiff_vibrations_per_cm": [1448, 1457, 2993, 3053, 3071, 3820], "bonded_neighbours_Å": {"O138": "Ga118 1.81, Ga126 1.92, Al169 1.81", "O156": "H162 0.96, Ga128 1.90, Al169 1.97", "Al169": "O181 1.81, O138 1.81, O156 1.97, O154 2.02, C174 1.96"}, "bader_charges_e": {"O138": -1.45, "O156": -1.34, "Al169": 2.53}, "gap_eV": {"r²SCAN+rVV10": 3.05, "HSE06-D3(BJ)": 4.06}, "band_edges_from_the_vacuum_eV": {"r²SCAN+rVV10": {"highest_filled": -6.39, "lowest_empty": -3.34}, "HSE06-D3(BJ)": {"highest_filled": -7.04, "lowest_empty": -2.99}}, "dipole_e_Å": 0.02, "other_bonds_since_the_reactants": "O154–Al169 formed"}, {"state": "the leaving gas", "is": "a molecule of CH₄", "lengths_Å": {"H150–C170": 1.09}, "bonded_neighbours_Å": {"H150": "C170 1.09", "C170": "H171 1.09, H173 1.09, H172 1.09, H150 1.09"}, "bader_charges_e": {"H150": -0.01, "C170": 0.02}, "homo_lumo_gap_eV": {"r²SCAN+rVV10": 9.74, "HSE06-D3(BJ)": 10.18}}]}, "structures": {"about": "Positions in Å of the reacting groups and the atoms that hold them, with the vacuum along +z. The slab is periodic in its plane, so two bonded atoms may be printed a cell apart. The minima and saddles are r²SCAN+rVV10's.", "the path's start": "Ga118 8.65 7.02 14.12; Ga126 8.72 3.98 15.50; Ga128 11.38 7.91 15.60; O138 8.75 5.93 15.63; H150 8.23 6.26 16.38; O154 8.22 3.98 17.33; O156 10.84 8.08 17.32; H162 10.66 7.22 17.73; Al169 8.91 5.11 18.64; C170 7.93 6.82 18.45; H171 8.26 7.56 17.71; H172 8.06 7.35 19.40; H173 6.85 6.68 18.34; C174 8.67 4.11 20.31; H175 7.60 4.02 20.55; H176 9.13 4.59 21.18; H177 9.07 3.09 20.27; C178 11.98 6.00 19.94; C179 11.66 4.84 19.01; C180 12.90 4.40 18.24; O181 10.62 5.22 18.09; H182 12.75 5.72 20.66; H183 11.09 6.30 20.50; H184 12.32 6.86 19.36; H185 11.30 3.99 19.60; H186 12.64 3.62 17.52; H187 13.33 5.25 17.71; H188 13.64 3.99 18.94", "the saddle": "Ga118 8.66 6.95 14.21; Ga126 8.71 4.04 15.48; Ga128 11.39 7.91 15.59; O138 8.78 5.89 15.70; H150 8.40 6.38 16.86; O154 8.12 3.98 17.34; O156 10.91 8.04 17.33; H162 10.79 7.16 17.72; Al169 8.82 5.20 18.47; C170 7.97 7.03 17.94; H171 8.03 7.91 17.29; H172 8.52 7.39 18.82; H173 6.92 6.87 18.21; C174 8.28 4.81 20.30; H175 7.19 4.74 20.38; H176 8.60 5.57 21.02; H177 8.68 3.85 20.66; C178 11.87 5.95 20.01; C179 11.54 4.82 19.05; C180 12.77 4.35 18.30; O181 10.54 5.26 18.10; H182 12.62 5.64 20.74; H183 10.98 6.28 20.55; H184 12.26 6.81 19.45; H185 11.13 3.98 19.62; H186 12.51 3.58 17.57; H187 13.23 5.19 17.78; H188 13.49 3.92 19.00", "the path's end": "Ga118 8.64 6.96 14.17; Ga126 8.72 4.02 15.51; Ga128 11.30 7.87 15.50; O138 8.82 5.93 15.65; H150 6.25 9.49 18.73; O154 8.18 4.30 17.30; O156 10.24 7.67 17.07; H162 9.79 8.48 17.34; Al169 9.16 6.07 17.42; C170 6.14 9.77 19.77; H171 5.32 10.48 19.86; H172 7.06 10.22 20.13; H173 5.93 8.88 20.36; C174 8.00 6.84 18.80; H175 7.00 7.04 18.40; H176 8.36 7.78 19.25; H177 7.85 6.14 19.63; C178 11.43 5.74 19.85; C179 11.39 4.67 18.77; C180 12.80 4.26 18.35; O181 10.69 5.12 17.63; H182 11.97 5.38 20.73; H183 10.42 6.03 20.15; H184 11.94 6.63 19.46; H185 10.88 3.78 19.17; H186 12.75 3.52 17.55; H187 13.34 5.14 17.99; H188 13.35 3.82 19.19"}, "run_times": ["search for the step's paths with the learned potential PET-MAD and D3(BJ) (188 atoms): 5,957 s on 16 vCPUs (Intel Xeon).", "first guesses at the step's saddles with the learned potential PET-MAD and D3(BJ) (188 atoms): 750 s on 16 vCPUs (AMD EPYC).", "searches for saddles and their ends with a learned potential, and not DFT, 3 runs (188 atoms): 39 to 217 s each on one shared H100.", "turning groups about their bonds, with no energies: 4 s on 4 vCPUs (Intel Xeon).", "relaxations with a learned potential, and not DFT, 2 runs (183 to 188 atoms): 54 to 69 s each on one shared H100.", "checks of the proposed structures with the learned potential PET-MAD and D3(BJ), 2 runs (188 atoms): 45 to 304 s each on 8 vCPUs (Intel Xeon).", "r²SCAN+rVV10 relaxation in our DFT code, with the learned potential PET-MAD choosing the steps, 11 runs (168 to 188 atoms): 39 to 234 s each on 16 vCPUs (AMD EPYC, Intel Xeon).", "r²SCAN+rVV10 single point in our DFT code, with a search for lower electronic states, 14 runs (168 to 188 atoms): 55 to 325 s each on 16 vCPUs (AMD EPYC, Intel Xeon, Intel Xeon 6975P-C).", "r²SCAN+rVV10 relaxation of a molecule in our DFT code, with the learned potential PET-MAD choosing the steps, 3 runs (5 to 20 atoms): 15 to 46 s each on 8 vCPUs (AMD EPYC, Intel Xeon).", "r²SCAN+rVV10 single point of a molecule in our DFT code, with a search for lower electronic states, 3 runs (5 to 20 atoms): 17 to 35 s each on 8 vCPUs (AMD EPYC, AMD EPYC 9755).", "r²SCAN+rVV10 search for saddles and their ends in our DFT code, with the learned potential PET-MAD choosing the steps (188 atoms): 2,138 s on 16 vCPUs (AMD EPYC).", "search for the lowest product with the learned potential PET-MAD and D3(BJ) (188 atoms): 871 s on 16 vCPUs (AMD EPYC).", "rev-vdW-DF2 single point in our DFT code, with a search for lower electronic states, 2 runs (168 to 183 atoms): 60 to 97 s each on 16 vCPUs (AMD EPYC, AMD EPYC 9755).", "RPBE single point in our DFT code, with a search for lower electronic states, 2 runs (168 to 183 atoms): 49 to 125 s each on 16 vCPUs (Intel Xeon).", "HSE06-D3(BJ) single point in our DFT code, with a search for lower electronic states (183 atoms): 18 s on one H100.", "ωB97M-V single point in our DFT code, with a search for lower electronic states (183 atoms): 47 s on one H100.", "rev-vdW-DF2 single point of a molecule in our DFT code, with a search for lower electronic states, 2 runs (5 to 20 atoms): 11 to 29 s each on 8 vCPUs (AMD EPYC).", "RPBE single point of a molecule in our DFT code, with a search for lower electronic states, 2 runs (5 to 20 atoms): 7 to 18 s each on 8 vCPUs (AMD EPYC).", "HSE06-D3(BJ) single point of a molecule in our DFT code, with a search for lower electronic states (20 atoms): 15 s on one H200.", "ωB97M-V single point of a molecule in our DFT code, with a search for lower electronic states (20 atoms): 18 s on one H200.", "HSE06-D3(BJ) single point of a molecule in our DFT code, with a search for lower electronic states (5 atoms): 12 s on 8 vCPUs (AMD EPYC).", "ωB97M-V single point of a molecule in our DFT code, with a search for lower electronic states (5 atoms): 30 s on 8 vCPUs (AMD EPYC).", "HSE06-D3(BJ) single point in our DFT code, with a search for lower electronic states (168 atoms): 18 s on one H200.", "ωB97M-V single point in our DFT code, with a search for lower electronic states (168 atoms): 33 s on one H200.", "rev-vdW-DF2 single points on 4 structures in our DFT code, with a search for lower electronic states (188 atoms): 388 s on 16 vCPUs (AMD EPYC 9755).", "RPBE single points on 4 structures in our DFT code, with a search for lower electronic states (188 atoms): 249 s on 16 vCPUs (AMD EPYC).", "HSE06-D3(BJ) single points on 4 structures in our DFT code, with a search for lower electronic states (188 atoms): 73 s on one H100.", "ωB97M-V single points on 4 structures in our DFT code, with a search for lower electronic states (188 atoms): 162 s on one H100.", "r²SCAN+rVV10 force constants by finite differences in our DFT code, 5 runs (168 to 188 atoms): 374 to 1,906 s each on 16 vCPUs (AMD EPYC, Intel Xeon).", "r²SCAN+rVV10 force constants by finite differences in our DFT code, 2 runs (5 to 20 atoms): 54 to 292 s each on 8 vCPUs (AMD EPYC)."]}